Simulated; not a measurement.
{"material": "SrVO₃ on 4H-SiC(000-1)", "family": "contacts to silicon carbide", "design": {"semiconductor": "4H-SiC", "face": "(000-1)", "contact": "SrVO3"}, "name": "SrVO₃ on 4H-SiC(000-1)", "semiconductor": "4H-SiC", "semiconductor_face": "(000-1)", "contact": "SrVO3", "contact_structure": "relaxed from COD 1512117", "contact_space_group": "Pm-3m", "spin": "none, so any magnetic order is left out", "terminating_element": null, "segregated_element": null, "method": "Periodic cells of alternating semiconductor and contact, each with two interfaces and its own orientation of the contact, which takes the strain. The learned potential PET-MAD chose each cell's endings and arrangement. Our DFT code then relaxed all but the semiconductor's middle in r²SCAN (PAW, 480 eV). A barrier joins r²SCAN's Fermi level to the bulk's HSE06 band edges through the electrostatic potential in that middle, with spin–orbit coupling in the valence edge. It is the named face's, and the interface energy is the mean of that face's and the opposite one's. The interface energy is against the bulk semiconductor and the strained contact, whose strain energy is the learned potential's, at the chemical potentials given, which are in the middle of any range that is left free, and against the pure element for any added atoms. That with no reservoir has each cell at the potentials that favour it least, of those that the two crystals allow. A relaxation has settled once its forces are under 0.12 eV/Å and the next step promises under 0.03 eV, or once they are under 0.35 eV/Å and two steps have gained under 0.03 eV.", "check_against_measurements": {"summary": "This method failed its comparison with measurements on such contacts. Against 8 published barriers of cleanly laid or reacted contacts on bare 6H-SiC, it was 0.39 eV off (root mean square), and 0.18 eV too high on average. Seven more, on oxygen-covered 3C-SiC, were 0.71 eV too low. Over all 15, the difference between two contacts was 0.51 eV off, which is worse than the 0.41 eV of predicting none, and had the right sign in only 12 of 23 pairs that differ by 0.2 eV or more. Most compounds, and interface energies, are unchecked. The calculated gaps are 0.11 to 0.14 eV under the measured ones in Hara's thesis (Kyoto University). So these values are this method's, and aren't known to be a real contact's.", "properties": {}}, "notes": ["on this polar face the barrier is rough, as the potential's slope in the semiconductor's middle is followed in a straight line to the face", "every interface is clean and at 0 K; the search lets the outer 3 to 4 Å of each crystal mix, which for a reactive metal can take up most or all of the contact, as that may be only 11 Å thick", "the search is short and can miss the lowest arrangement, and the barriers have no image lowering or band bending", "the k-mesh is shifted to leave out the zone's centre, so states at a band's very edge aren't sampled; a negative barrier means that the Fermi level lies in the band, and its size is rough", "VASP supplied the band edges' small steps from the k-mesh to the true extrema, and the spin–orbit shift", "the search could add or remove outer atoms, so the element that meets the contact needn't be the one that usually ends this face"], "caution": "Some of these results are doubtful; see the notes after them.", "electron_barrier_eV": 2.3, "hole_barrier_eV": 0.83, "hse06_band_gap_eV": 3.14, "interface_energy_J_per_m2": -2.28, "interface_energy_with_no_reservoir_J_per_m2": 5.2, "values_are": "means over the cells", "cells_without_a_result": 0, "barrier_standard_error_eV": 0.27, "barrier_standard_error_is": "from the 0.27 eV by which such a contact's cells usually scatter", "chemical_potentials_against_the_elements_eV": {"Si": -0.36, "C": -0.36, "Sr": -5.05, "V": -5.05, "O": -1.68}, "cells": [{"contact_face": "(111)", "contact_strains_percent": [-1.6, -1.6], "area_angstrom2": 24.6, "formula": "C24O20Si27Sr4V5", "electron_barrier_eV": 2.3, "hole_barrier_eV": 0.83, "interface_energy_J_per_m2": -2.28, "rough_electron_barrier_at_the_opposite_face_eV": 1.4, "k_mesh": [6, 6, 1], "largest_force_eV_per_angstrom": 0.049, "relaxation_settled": true, "thickest_mixed_layer_angstrom": 0.8, "contact_atoms": 29, "contact_atoms_over_3.6_angstrom_from_the_semiconductors": 11, "structure_from_the_learned_potential": {"lattice_angstrom": [[4.614, 2.664, 0.0], [-4.614, 2.664, 0.0], [-0.679, 1.9, 34.55]], "species": ["Sr", "O", "O", "O", "V", "O", "Si", "O", "O", "O", "Si", "Si", "Si", "C", "C", "C", "Si", "Si", "Si", "C", "C", "C", "Si", "Si", "Si", "C", "C", "C", "Si", "Si", "Si", "C", "C", "C", "Si", "Si", "Si", "C", "C", "C", "Si", "Si", "Si", "C", "C", "C", "Si", "Si", "Si", "C", "C", "C", "Si", "Si", "Si", "C", "C", "C", "Si", "Si", "O", "O", "O", "O", "V", "O", "O", "O", "Sr", "V", "O", "O", "O", "Sr", "V", "O", "O", "O", "Sr", "V"], "cartesian_positions_angstrom": [[-3.255, 2.757, -15.161], [1.172, 2.488, -15.313], [-0.998, 3.945, -15.084], [-1.104, 1.235, -14.261], [-0.004, 2.915, -14.043], [1.154, 3.962, -13.315], [-1.721, 0.933, -12.703], [2.004, 2.411, -11.912], [4.375, 3.024, -12.033], [-1.584, 2.483, -12.05], [4.582, 2.721, -10.426], [1.596, 2.622, -10.332], [-1.547, 2.654, -10.377], [-3.085, 3.525, -9.756], [0.012, 3.564, -9.864], [3.075, 3.57, -9.69], [-3.08, 3.541, -7.864], [0.001, 3.557, -7.902], [3.077, 3.56, -7.836], [-1.535, 4.433, -7.26], [0.007, 1.787, -7.252], [-3.087, 1.773, -7.244], [0.003, 1.783, -5.351], [1.531, 4.439, -5.347], [-1.536, 4.437, -5.355], [1.539, 0.889, -4.725], [-1.538, 0.888, -4.73], [-0.003, 3.553, -4.719], [1.538, 0.888, -2.832], [-1.538, 0.888, -2.832], [0.0, 3.552, -2.832], [-1.538, 2.664, -2.209], [0.0, 0.0, -2.209], [1.538, 2.664, -2.209], [-1.538, 2.664, -0.315], [0.0, 0.0, -0.315], [1.538, 2.664, -0.315], [1.538, 0.888, 0.315], [-1.538, 0.888, 0.315], [0.0, 3.552, 0.315], [1.538, 0.888, 2.203], [-1.538, 0.888, 2.203], [0.0, 3.552, 2.203], [0.0, 1.776, 2.826], [1.538, 4.44, 2.826], [-1.538, 4.44, 2.826], [-0.006, 1.788, 4.734], [1.536, 4.438, 4.725], [-1.526, 4.427, 4.731], [1.528, 0.894, 5.323], [-1.547, 0.871, 5.33], [0.02, 3.56, 5.392], [-3.057, 3.533, 7.209], [-1.552, 0.913, 7.224], [-0.013, 3.544, 7.363], [-1.55, 2.658, 7.665], [-0.004, 0.067, 7.867], [1.566, 2.612, 7.944], [-0.235, 0.413, 9.678], [1.884, 2.175, 9.736], [-1.181, 4.524, 10.139], [-3.341, 3.352, 10.321], [-0.995, 1.7, 10.377], [1.285, 3.283, 10.731], [-2.306, 1.926, 11.702], [-1.565, 3.301, 12.67], [0.769, 4.709, 12.814], [3.024, 3.354, 12.814], [0.696, 1.986, 12.749], [-0.821, 4.624, 13.798], [-0.079, 3.256, 14.959], [2.219, 1.902, 14.945], [-0.094, 0.6, 15.08], [-2.37, 1.973, 14.947], [0.713, 1.971, 16.082], [-3.085, 3.358, 17.351], [-0.799, 2.049, 17.362], [1.552, 3.338, 17.108], [-0.836, 4.635, 17.073], [-2.431, 1.883, 18.302]]}, "structure_relaxed_in_r2scan": {"lattice_angstrom": [[4.614, 2.664, 0.0], [-4.614, 2.664, 0.0], [-0.693, 1.871, 34.509]], "species": ["Sr", "O", "O", "O", "V", "O", "Si", "O", "O", "O", "Si", "Si", "Si", "C", "C", "C", "Si", "Si", "Si", "C", "C", "C", "Si", "Si", "Si", "C", "C", "C", "Si", "Si", "Si", "C", "C", "C", "Si", "Si", "Si", "C", "C", "C", "Si", "Si", "Si", "C", "C", "C", "Si", "Si", "Si", "C", "C", "C", "Si", "Si", "Si", "C", "C", "C", "Si", "Si", "O", "O", "O", "O", "V", "O", "O", "O", "Sr", "V", "O", "O", "O", "Sr", "V", "O", "O", "O", "Sr", "V"], "cartesian_positions_angstrom": [[-3.232, 2.765, -15.158], [1.193, 2.504, -15.268], [-0.972, 3.94, -15.041], [-1.085, 1.236, -14.266], [0.02, 2.926, -13.986], [1.188, 4.011, -13.303], [-1.726, 0.94, -12.711], [1.975, 2.416, -11.934], [4.35, 3.005, -12.031], [-1.542, 2.489, -12.058], [4.575, 2.714, -10.424], [1.587, 2.618, -10.343], [-1.543, 2.657, -10.381], [-3.086, 3.523, -9.763], [0.012, 3.56, -9.862], [3.067, 3.568, -9.699], [-3.083, 3.538, -7.87], [0.002, 3.557, -7.904], [3.072, 3.558, -7.845], [-1.538, 4.432, -7.261], [0.003, 1.785, -7.255], [-3.087, 1.772, -7.241], [0.002, 1.781, -5.354], [1.53, 4.438, -5.348], [-1.536, 4.435, -5.356], [1.537, 0.888, -4.726], [-1.538, 0.888, -4.731], [-0.003, 3.551, -4.72], [1.538, 0.888, -2.832], [-1.538, 0.888, -2.832], [0.0, 3.552, -2.832], [-1.538, 2.664, -2.209], [0.0, 0.0, -2.209], [1.538, 2.664, -2.209], [-1.538, 2.664, -0.315], [0.0, 0.0, -0.315], [1.538, 2.664, -0.315], [1.538, 0.888, 0.315], [-1.538, 0.888, 0.315], [0.0, 3.552, 0.315], [1.538, 0.888, 2.203], [-1.538, 0.888, 2.203], [0.0, 3.552, 2.203], [0.0, 1.776, 2.826], [1.538, 4.44, 2.826], [-1.538, 4.44, 2.826], [-0.006, 1.787, 4.731], [1.537, 4.438, 4.723], [-1.528, 4.43, 4.727], [1.53, 0.895, 5.321], [-1.546, 0.873, 5.332], [0.019, 3.559, 5.392], [-3.064, 3.54, 7.204], [-1.55, 0.904, 7.222], [-0.006, 3.549, 7.352], [-1.554, 2.657, 7.687], [-0.001, 0.066, 7.868], [1.567, 2.613, 7.944], [-0.222, 0.409, 9.675], [1.889, 2.18, 9.734], [-1.175, 4.524, 10.136], [-3.328, 3.351, 10.322], [-0.979, 1.694, 10.392], [1.292, 3.284, 10.743], [-2.313, 1.931, 11.702], [-1.576, 3.316, 12.659], [0.762, 4.717, 12.82], [3.016, 3.37, 12.83], [0.678, 1.989, 12.726], [-0.827, 4.633, 13.799], [-0.088, 3.25, 14.953], [2.206, 1.902, 14.941], [-0.101, 0.594, 15.069], [-2.377, 1.973, 14.955], [0.711, 1.962, 16.062], [-3.09, 3.343, 17.334], [-0.804, 2.043, 17.354], [1.55, 3.329, 17.116], [-0.834, 4.628, 17.079], [-2.434, 1.859, 18.302]]}}], "notes_on_the_results": {"notes": ["a negative interface energy may mean that the two crystals gain by reacting, or may come from where a free chemical potential was put in its range. The barrier is that of the arrangements found, and another search could give a different one", "the search could add or remove atoms at the chemical potentials given, as if from a reservoir, and the interface energy includes what that gained; had the two crystals been their only source, with pure elements left over, the same cells would give 5.20 J/m², or less if those elements reacted in turn"]}, "run_times": ["structure search with the learned potential PET-MAD, 2 runs (80 to 141 atoms): 504 to 932 s each on 16 vCPUs (AMD EPYC).", "r²SCAN relaxation in our DFT code (80 atoms): 106 s on 16 vCPUs (Intel Xeon).", "r²SCAN single point in our DFT code (80 atoms): 183 s on 16 vCPUs (AMD EPYC)."]}